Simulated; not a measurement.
{"formula": "La4Sb3", "space_group": "I-43d", "property": "plasma frequency and Fermi velocity", "method": {"name": "r²SCAN+rVV10", "program": "The DFT code and BoltzTraP2 26.3.1", "known_error": "In our tests on 28 metals, its plasma frequencies missed the measured ones by 13% in the median and were mostly too high, most of all in the magnets Fe and FeSn, at 1.7 and 2.6 times the measured."}, "notes": ["BoltzTraP2 interpolated the bands from 145 irreducible k-points. The sums over the Fermi surface are at 300 K, without spin–orbit coupling. The plasma frequency is Drude's, unscreened. All electrons are taken to have one mean free path λ, which isn't calculated. Correlations that make electrons heavier are left out."], "values": {"plasma_frequency_eV": 2.07, "rms_fermi_velocity_1e5_m_per_s": 2.15, "resistivity_times_mean_free_path_1e-16_ohm_m2": 25.8}, "structure": {"cell": {"a": 9.675}, "sites": [["La", "16c", 0.0708, 0.0708, 0.0708], ["Sb", "12a", 0.375, 0, 0.25]], "relaxed_in": "r²SCAN+rVV10", "starting_structure": "a measured one from the Crystallography Open Database"}, "ground_state": {"method": "r²SCAN+rVV10", "program": "dft", "energy_above_hull_meV_per_atom": 0, "magnetic_order": "none"}, "run_times": {"this_property": ["r²SCAN+rVV10 single point with band energies, 7 runs (14 atoms, 5×5×5 k-mesh): from 14 s (bands at 16 k-points) to 67 s (bands at 320 k-points) on 16 vCPUs, summing to 4.9 min.", "BoltzTraP2, band interpolation and Boltzmann transport, 4 runs (14 atoms, 6 bands): from 2 s (16 irreducible k-points) to 3 s (145 irreducible k-points) on 4 vCPUs (AMD EPYC), summing to 9 s.", "Together these used 79 vCPU-minutes."]}}